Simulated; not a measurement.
{"formula": "Al10Si2O19", "space_group": "Pm", "property": "effective masses", "method": {"name": "r²SCAN without spin–orbit coupling or phonons, as the bare bands' conductivity masses, averaged over each edge's carriers at 300 K", "program": "The DFT code and BoltzTraP2 26.3.1", "known_error": "We have no test on bands as narrow as its holes', whose masses depend strongly on the functional, and whose real carriers often hop as small polarons, while in our tests the electrons' masses of 12 semiconductors were 8% off HSE06's."}, "notes": ["A carrier's mass is the harmonic mean over directions.", "The distance to the next band is the least at one k-point, among the states within 0.1 eV of the edge.", "A density-of-states mass gives the effective density of states at 300 K, and can lie under the conductivity mass where a band isn't parabolic.", "Values are capped at 50 mₑ. A heavier mass is only rough, and the interpolation's noise can make it far too light.", "Coordinates of k are in the reciprocal axes of the conventional cell.", "The remaining notes are on the crystal's structure and ground state.", "The gap in r²SCAN is typically 20 to 30% too narrow, by our tests."], "caution": "The crystal's structure or ground state is in some doubt; see the notes after the results.", "values": {"electron_mass_mₑ": 0.65, "electron_masses_by_direction_mₑ": {"along b": 0.42, "along a": 0.67, "along c": 1.4}, "electron_density_of_states_mass_mₑ": 0.65, "effective_density_of_conduction_states_at_300_K_per_cm3": 1.3e+19, "conduction_bottom_at": "Γ", "distance_to_the_next_conduction_band_eV": 0.67, "hole_mass_mₑ": 29, "hole_masses_by_direction_mₑ": {"along b": 9.8, "at 43° from a": "over 50", "at 43° from the normal to the ab plane": "over 50"}, "hole_density_of_states_mass_mₑ": 17, "effective_density_of_valence_states_at_300_K_per_cm3": 1.8e+21, "valence_top_at": "near k = (0, 0.11, 0)", "distance_to_the_next_valence_band_eV": 0.32}, "structure": {"cell": {"a": 7.446, "b": 2.896, "c": 16.071, "beta": 90.77}, "sites": [["Al", "1a", 0, 0, 0], ["Al", "1a", 0.0021, 0, 0.4744], ["Al", "1a", 0.0975, 0, 0.2963], ["Al", "1a", 0.1961, 0, 0.7312], ["Al", "1a", 0.5888, 0, 0.0204], ["Al", "1a", 0.6997, 0, 0.3159], ["Al", "1b", 0.3169, 0.5, 0.8974], ["Al", "1b", 0.3697, 0.5, 0.4115], ["Al", "1b", 0.8456, 0.5, 0.1585], ["Al", "1b", 0.8623, 0.5, 0.6374], ["Si", "1a", 0.4932, 0, 0.5828], ["Si", "1a", 0.693, 0, 0.8464], ["O", "1a", 0.1811, 0, 0.9324], ["O", "1a", 0.2323, 0, 0.4566], ["O", "1a", 0.347, 0, 0.6514], ["O", "1a", 0.4783, 0, 0.858], ["O", "1a", 0.5186, 0, 0.3842], ["O", "1a", 0.6947, 0, 0.6243], ["O", "1a", 0.7127, 0, 0.1102], ["O", "1a", 0.78, 0, 0.9413], ["O", "1a", 0.9135, 0, 0.3719], ["O", "1a", 0.986, 0, 0.6801], ["O", "1a", 0.9796, 0, 0.2033], ["O", "1b", 0.213, 0.5, 0.7909], ["O", "1b", 0.2241, 0.5, 0.3146], ["O", "1b", 0.469, 0.5, 0.9965], ["O", "1b", 0.4888, 0.5, 0.5296], ["O", "1b", 0.6991, 0.5, 0.2562], ["O", "1b", 0.7496, 0.5, 0.8023], ["O", "1b", 0.9376, 0.5, 0.5295], ["O", "1b", 0.9916, 0.5, 0.0575]], "relaxed_in": "r²SCAN", "starting_structure": "a calculated one from the Materials Project"}, "ground_state": {"method": "r²SCAN", "program": "dft", "energy_above_hull_meV_per_atom": 75, "magnetic_order": "none"}, "notes_on_the_results": {"notes": ["Holes, whose edge lies at a point near k = (0, 0.11, 0): 9.83 mₑ along b, 1600 at 43° from a and 1800 at 43° from the normal to the ab plane, with a harmonic mean of 29.1. Their density-of-states mass, with all bands and valleys, is 17.1 mₑ. At the edge's own wavevector, the next band lies 0.36 eV lower. Among the states within 0.1 eV of the edge, that vertical distance falls to about 0.32 eV.", "The remaining notes are on the crystal's structure and ground state.", "Learned potentials relaxed some other structures of this formula and put them higher, and DFT didn't calculate them, so one may still be lower."]}, "run_times": {"this_property": ["r²SCAN single point with band energies, 5 runs (31 atoms, 30 k-points): from 15 s (bands at 52 k-points) to 72 s (bands at 320 k-points) on 16 vCPUs (AMD EPYC), summing to 3.4 min.", "r²SCAN single point with band energies (31 atoms, 30 k-points, bands at 1 k-point): 16 s on 4 vCPUs (AMD EPYC).", "BoltzTraP2, band interpolation and Boltzmann transport (31 atoms, 3 bands, 250 irreducible k-points): 3 s on 4 vCPUs (AMD EPYC).", "Together these used 56 vCPU-minutes."]}}